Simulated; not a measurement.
{"formula": "Y8As4P3S", "space_group": "R-3m", "property": "orbital make-up of the electronic states", "method": {"name": "r²SCAN, with Löwdin's projections of the states", "program": "our DFT code", "known_error": "In our tests on 61 crystals, our DFT code and VASP agreed within 0.05 eV on a centre and 1 point on a share nine times in ten, but another choice of orbitals often changes a share by 10 to 60% of itself, and typically moves a centre by 0.1 eV, or by 0.3 for an early metal's d and 0.7 for a metal's p."}, "notes": ["Our DFT code projects the states on free atoms' orbitals, made orthogonal by Löwdin's method, and our own script averages over energy, so counts and shares are approximate.", "A shell's centre is the mean energy of the middle 80% of its filled states, over all its element's atoms, and its marks are the means around their 10% and 90% points. Its count includes its share of the bonds, so a formally empty shell has one too.", "Energies are from the Fermi level, and states are counted down to −17 eV. A shell may have gaps between its marks, so its centre is a mean and needn't be a level. Weight in a distant band can pull a mark far out, and the centre too.", "Densities of states are of both spins, and are converged to about 5%, except beside narrow peaks and in dips. Those at the Fermi level are averaged over about 0.1 eV, so beside a steep edge they take in its tail.", "The rest of the states lies in shells that aren't named, such as most elements' outer s, or in no orbital, as between the atoms. Most metals' empty p shells aren't projected on, so their neighbours' counts and shares take in part of that weight.", "The d shell of Y is wide enough to take in part of the neighbours' states, so its weight in the filled states and at the Fermi level can be too high."], "values": {"filled_shells": {"Y 4d": {"electrons_per_atom": 1.9, "centre_eV": null, "lower_mark_eV": null, "upper_mark_eV": -1.5}, "As 4s": {"electrons_per_atom": 1.5, "centre_eV": -10.85, "lower_mark_eV": -11.3, "upper_mark_eV": -10.2}, "As 4p": {"electrons_per_atom": 4.0, "centre_eV": -2.72, "lower_mark_eV": -4.1, "upper_mark_eV": -1.7}, "P 3p": {"electrons_per_atom": 4.0, "centre_eV": -2.88, "lower_mark_eV": -4.1, "upper_mark_eV": -1.8}, "S 3p": {"electrons_per_atom": 4.7, "centre_eV": -4.79, "lower_mark_eV": -5.2, "upper_mark_eV": -3.3}}, "states_at_the_fermi_level_per_eV_per_atom": 0.14, "mean_states_per_eV_per_atom_in_ranges_from_the_fermi_level": {"−1.5 to 0 eV": 0.12, "−0.3 to 0 eV": 0.12, "0 to 0.3 eV": 0.17, "0 to 1.5 eV": 0.31}, "shares_at_the_fermi_level_percent": {"Y 4d": 79, "As 4p": 9, "P 3p": 6, "S 3p": 1, "the rest": 4}, "states_at_the_fermi_level_per_eV_per_atom_of_its_element": {"Y 4d": 0.22, "As 4s": 0.001, "As 4p": 0.051, "P 3p": 0.047, "S 3p": 0.028}}, "structure": {"cell": {"a": 8.11, "c": 19.86}, "sites": [["Y", "6c", 0, 0, 0.248], ["Y", "18h", 0.1649, 0.8351, 0.0846], ["As", "3a", 0, 0, 0], ["As", "9e", 0.5, 0, 0], ["P", "9d", 0.5, 0, 0.5], ["S", "3b", 0, 0, 0.5]], "relaxed_in": "r²SCAN", "starting_structure": "a calculated one from the Alexandria database"}, "ground_state": {"method": "r²SCAN", "program": "our DFT code", "energy_above_hull_meV_per_atom": 4, "magnetic_order": "none"}, "notes_on_the_results": {"notes": ["Part of Y 4d lies far down, among the s bands, which pull its lower mark down to −9.5 eV, and can pull its centre too, which comes out at −3.44 eV, so neither is given as a value.", "Within 1.5 eV of the Fermi level the density of states, per eV and atom and averaged over about 0.1 eV, is highest (0.49) at the upper end of that range. Within 1.5 eV of the Fermi level it is lowest (0.042) at −0.70 eV."]}, "run_times": {"this_property": ["Our DFT code, r²SCAN single point with density of states (16 atoms, 6×6×6 k-mesh, 10×10×10 k-mesh for the density of states): 35 s on 16 vCPUs (AMD EPYC)."]}}